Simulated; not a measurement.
{"formula": "RaGaAlO4", "space_group": "P321", "property": "relaxed structure and formation energy", "method": {"name": "r²SCAN", "program": "dft", "known_error": "On oxides and halides in our tests, it missed measured formation enthalpies by 0.07 eV per atom and volumes by 1% on average."}, "notes": ["The values with spin–orbit coupling rest on a further run, with no atom moved. All the others leave it out.", "The hull is built from a list of measured and predicted phases of these elements, in the same method. Most of those were relaxed by a learned potential and then loosely by DFT, which in a few left the potential's cell as it was.", "A label such as O1 counts that element's sites, in the structure's order.", "The formation energy is relative to bcc Ra, α-Ga, fcc Al and O₂ molecules.", "Nearly all the compounds of Ra from which the hull is built are copies of like elements' compounds, so a missing competing phase is likelier than usual.", "Radium has no stable isotope, so this crystal is radioactive.", "The gap in r²SCAN is typically 20 to 30% too narrow, by our tests."], "values": {"formation_energy_eV_per_atom": -2.843, "energy_above_hull_meV_per_atom": 6, "cohesive_energy_eV_per_atom": 5.59, "band_gap_eV": 3.86, "gap_is_direct": false, "least_direct_gap_eV": 3.94, "density_g_per_cm3": 5.75, "volume_Å3_per_atom": 15.97, "magnetic_order": "none", "formation_energy_with_spin_orbit_eV_per_atom": -2.842, "band_gap_with_spin_orbit_eV": 3.84, "least_direct_gap_with_spin_orbit_eV": 3.92, "dimensions_of_bonding": 3, "is_polar": false, "nearest_neighbours_Å": {"Al–O": 1.75, "Ga–O": 1.83, "Ra–O": 2.92}, "neighbours": {"Ra": "9 O (3 at 2.92, 3 at 2.98 and 3 at 3.07 Å)", "Ga": "4 O at 1.83 Å [GaO₄ tetrahedron, angles 106 to 113°]", "Al": "4 O (1 at 1.75 and 3 at 1.76 Å) [AlO₄ tetrahedron, angles 106 to 113°]", "O1": "1 Al at 1.75 Å, 1 Ga at 1.83 Å (Al–O–Ga 180°) and 3 Ra at 3.07 Å", "O2": "2 Al at 1.76 Å (133° apart) and 2 Ra at 2.98 Å", "O3": "2 Ga at 1.83 Å (123° apart) and 2 Ra at 2.92 Å"}, "shortest_distances_of_other_pairs_Å": {"Al–Al": 3.22, "Ga–Ga": 3.23, "Ra–Al": 3.54, "Ra–Ga": 3.57, "Ga–Al": 3.58}, "lowest_mixture_of_other_formulas": [{"formula": "RaAl2O4", "space_group": "P6_322", "share_of_atoms": 0.5, "formation_energy_eV_per_atom": -3.29, "structure_is_by_analogy": true}, {"formula": "RaGa2O4", "space_group": "P6_3", "share_of_atoms": 0.5, "formation_energy_eV_per_atom": -2.406, "structure_is_by_analogy": true}], "energy_above_that_mixture_meV_per_atom": 6}, "structure": {"cell": {"a": 5.321, "c": 9.117}, "sites": [["Ra", "2c", 0, 0, 0.2468], ["Ga", "2d", "1/3", "2/3", 0.4461], ["Al", "2d", "1/3", "2/3", 0.0531], ["O", "2d", "1/3", "2/3", 0.2452], ["O", "3e", 0.3683, 0, 0], ["O", "3f", 0.6632, 0, 0.5]], "relaxed_in": "r²SCAN", "before_relaxation": {"source": "a guess, made by putting other elements into another crystal's structure, with its cell estimated from like compounds, by learned potentials and a fit to DFT's volumes", "space_group": "C2", "cell": {"a": 9.315, "b": 5.359, "c": 9.152, "beta": 90.7}, "sites": [["Ra", "4c", 0, 0, 0.2488], ["Ga", "4c", 0.1663, 0.4998, 0.5536], ["Al", "4c", 0.1671, 0.5026, 0.9464], ["O", "2a", 0, 0.6216, 0], ["O", "2b", 0, 0.3355, 0.5], ["O", "4c", 0.1672, 0.5236, 0.7544], ["O", "4c", 0.1695, 0.8249, 0.4896], ["O", "4c", 0.1876, 0.1851, 0.9912]]}}, "notes_on_the_results": {"notes": ["DFT reaches this structure both by itself and after a learned potential has taken the relaxation's first steps. No distortion of lower symmetry was looked for, except any that an order of spins or orbitals brings, so the crystal may be unstable against one.", "The crystal's relaxation began in space group C2 with 14 atoms in the primitive cell, and ended within 0.03 Å of the higher symmetry of space group P321.", "Through its 9 O, Ra shares faces with 2 Ra, edges with 3 Ga and 3 Al, and corners with 6 Ra, 3 Ga and 3 Al. Through its 4 O, Ga shares edges with 3 Ra, and corners with 3 Ra, 3 Ga (Ga–O–Ga 123°) and 1 Al. Through its 4 O, Al shares edges with 3 Ra, and corners with 3 Ra, 1 Ga and 3 Al (Al–O–Al 133°).", "No other structure of this formula was found to lie lower.", "No moments survive from a start with parallel spins.", "The band gap is indirect, from M to Γ. The least direct gap lies at Γ."]}, "run_times": {"relaxation_and_ground_state": ["The learned potential PET-MAD, first guess at the structure, which DFT may not use (14 atoms): 17 s on 4 vCPUs (AMD EPYC).", "r²SCAN single point, 3 runs (14 atoms): from 18 s (30 k-points) to 94 s (50 k-points, spin-polarised) on 4 vCPUs (Intel Xeon), summing to 3.4 min.", "r²SCAN relaxation, 3 runs (14 atoms): from 25 s (50 k-points, 3 steps) to 77 s (50 k-points, 11 steps) on 16 vCPUs (Intel Xeon), summing to 2.4 min.", "r²SCAN relaxation (14 atoms, 30 k-points, 6 steps): 82 s on 4 vCPUs (Intel Xeon).", "r²SCAN single point with band energies (14 atoms, 50 k-points, bands at 78 k-points): 12 s on 16 vCPUs (Intel Xeon).", "r²SCAN single point with band energies (14 atoms, 50 k-points, bands at 30 k-points): 37 s on 4 vCPUs (Intel Xeon).", "r²SCAN+SOC single point with band energies (14 atoms, 30 k-points, bands at 10 k-points): 34 s on 16 vCPUs (Intel Xeon).", "Together these used 73 vCPU-minutes."]}}